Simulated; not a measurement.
{"formula": "Hg3Ga4I4", "space_group": "C2/m", "property": "Bader charges", "method": {"name": "r²SCAN+rVV10, with Bader's analysis of the density", "program": "our DFT code", "known_error": "In our tests on over 100 crystals, our DFT code's and VASP's mean charges of an element differed by 0.01 e in the median, and by about 0.3 e at most, in perchlorates, where our DFT code's match a calculation with all the electrons."}, "notes": ["A Bader charge is not an oxidation state: in a salt it's usually smaller, and in an alloy it also counts how the atoms share the space.", "Our own script averages the atoms' charges, and gives any maximum of the density on a bond between two like atoms of a non-metal or metalloid to those atoms.", "Electrons between the atoms, as in an electride, count as an atom's unless the density has a maximum there.", "The values leave out spin–orbit coupling."], "caution": "The crystal's structure or ground state is in some doubt; see the notes after the results.", "structure": {"cell": {"a": 25.687, "b": 6.286, "c": 4.489, "beta": 92.73}, "sites": [["Hg", "2a", 0, 0, 0], ["Hg", "4i", 0.4585, 0, 0.7537], ["Ga", "4i", 0.2046, 0, 0.212], ["Ga", "4i", 0.3865, 0, 0.2532], ["I", "4i", 0.1214, 0, 0.6803], ["I", "4i", 0.3033, 0, 0.7308]], "relaxed_in": "r²SCAN+rVV10", "starting_structure": "a calculated one from the Alexandria database"}, "values": {"mean_charges_e": {"Hg": -0.04, "Ga": 0.54, "I": -0.51}, "mean_basin_volumes_Å3": {"Hg": 34.2, "Ga": 22.4, "I": 42.5}}, "ground_state": {"method": "r²SCAN+rVV10", "program": "our DFT code", "energy_above_hull_meV_per_atom": 122, "magnetic_order": "none"}, "notes_on_the_results": {"notes": ["The remaining notes are on the crystal's structure and ground state.", "The crystal's relaxation moved far from the starting structure.", "The ground state's bands, in r²SCAN+rVV10, touch or overlap only slightly, and that functional can close a real gap."]}, "run_times": {"this_property": ["Our DFT code, r²SCAN+rVV10 single point with Bader charges (11 atoms, 256 k-points): 25 s on 16 vCPUs (AMD EPYC)."]}}